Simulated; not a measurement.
{"formula": "KNa2UF6", "space_group": "R3", "property": "band gap", "method": {"name": "HSE06, without phonons or spin–orbit coupling", "program": "dft", "known_error": "We have no test on such magnets, and in our tests on four magnetic dioxides of actinides HSE06 missed the measured gap by 0.3 eV on average."}, "notes": ["The least direct gap is taken within one spin.", "Spin–orbit coupling, which is left out, splits a partly filled f shell, and may change this gap markedly.", "Coordinates of k are in the reciprocal axes of the conventional cell.", "The remaining notes are on the crystal's structure and ground state.", "The ground state's moments on uranium are the spins alone, without the orbital moments that spin–orbit coupling brings. The real moments on uranium, and their order, may be quite different, or they may vanish.", "r²SCAN+U can choose the wrong magnetic order, or give one to a crystal that really has none."], "caution": "The crystal's structure or ground state is in some doubt; see the notes after the results.", "structure": {"cell": {"a": 6.043, "c": 15.369}, "sites": [["K", "3a", 0, 0, 0], ["Na", "3a", 0, 0, 0.222], ["Na", "3a", 0, 0, 0.7298], ["U", "3a", 0, 0, 0.5131], ["F", "9b", 0.0399, 0.6909, 0.7971], ["F", "9b", 0.1005, 0.3682, 0.2879]], "relaxed_in": "r²SCAN+U (U = 1 eV on uranium)", "starting_structure": "a calculated one from the Alexandria database"}, "values": {"band_gap_eV": 2.14, "gap_type": "indirect, but nearly direct", "valence_top_at": "zone-boundary point k = (0, 0, 1.5)", "conduction_bottom_at": "Γ", "least_direct_gap_eV": 2.16, "least_direct_gap_at": "Γ", "band_gap_with_spin_orbit_eV": null, "sizes_of_the_largest_moments_within_atomic_spheres_μB": {"U": 2.46}}, "ground_state": {"method": "r²SCAN+U", "program": "dft", "energy_above_hull_meV_per_atom": 81, "band_gap_eV": 1.37, "band_gap_with_spin_orbit_eV": 1.17, "magnetic_order": "ferromagnetic", "kind_of_order_is_decided_in_this_method": false}, "notes_on_the_results": {"notes": ["Both edges belong to the majority spin.", "HSE06 with spin–orbit coupling isn't set up here for magnets. The change that the coupling makes in r²SCAN+U would leave a gap of 1.94 eV, but what it does to this partly filled shell there needn't hold in HSE06.", "The remaining notes are on the crystal's structure and ground state.", "The magnetic order is undecided, since the lowest states are too close to rank with confidence.", "The gap depends on the order: in r²SCAN+U and on the same k-points, another state, with opposed spins and no net moment, has a gap that is 0.08 eV wider."]}, "run_times": {"this_property": ["HSE06 single point with band energies, 2 runs (10 atoms, 50 k-points, bands at 2 k-points, spin-polarised): 90 s to 3.0 min each on 16 vCPUs (Intel Xeon).", "PBEsol+U single point, 2 runs (10 atoms, 16 k-points, spin-polarised): 9 to 32 s each on 4 vCPUs (Intel Xeon).", "PBEsol+U search for the lowest filling of the orbitals (10 atoms, 16 k-points, spin-polarised, light settings): 57 s on 4 vCPUs (Intel Xeon).", "Together these used 78 vCPU-minutes."]}}